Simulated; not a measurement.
{"formula": "Ag8Au4Ge", "space_group": "Pm", "property": "Bader charges", "method": {"name": "r²SCAN, with Bader's analysis of the density", "program": "our DFT code", "known_error": "In our tests on over 100 crystals, our DFT code's and VASP's mean charges of an element differed by 0.01 e in the median, and by about 0.3 e at most, in perchlorates, where our DFT code's match a calculation with all the electrons."}, "notes": ["Sites are numbered by element in the order of the structure's list, and are given only where an element's atoms differ by 0.05 e or more.", "A Bader charge is not an oxidation state: in a salt it's usually smaller, and in an alloy it also counts how the atoms share the space.", "Our own script averages the atoms' charges, and gives any maximum of the density on a bond between two like atoms of a non-metal or metalloid to those atoms.", "Electrons between the atoms, as in an electride, count as an atom's unless the density has a maximum there.", "The values leave out spin–orbit coupling."], "values": {"mean_charges_e": {"Ag": 0.13, "Au": -0.3, "Ge": 0.19}, "charges_of_unlike_sites_e": {"Ag1": 0.06, "Ag2": 0.12, "Ag3": 0.14, "Ag4": 0.16, "Ag5": 0.17, "Ag6": 0.16, "Ag7": 0.08, "Ag8": 0.13}, "mean_basin_volumes_Å3": {"Ag": 16.7, "Au": 19.9, "Ge": 16.4}}, "structure": {"cell": {"a": 4.757, "b": 2.863, "c": 16.976, "beta": 97.08}, "sites": [["Ag", "1a", 0, 0, 0], ["Ag", "1a", 0.0982, 0, 0.472], ["Ag", "1a", 0.2213, 0, 0.7715], ["Ag", "1a", 0.6869, 0, 0.6781], ["Ag", "1b", 0.0322, 0.5, 0.3205], ["Ag", "1b", 0.4887, 0.5, 0.2249], ["Ag", "1b", 0.5304, 0.5, 0.0644], ["Ag", "1b", 0.6226, 0.5, 0.5262], ["Au", "1a", 0.5563, 0, 0.3758], ["Au", "1a", 0.9733, 0, 0.1671], ["Au", "1b", 0.1651, 0.5, 0.622], ["Au", "1b", 0.7748, 0.5, 0.835], ["Ge", "1a", 0.4522, 0, 0.9223]], "relaxed_in": "r²SCAN", "starting_structure": "a calculated one from the Alexandria database"}, "ground_state": {"method": "r²SCAN", "program": "our DFT code", "energy_above_hull_meV_per_atom": 73, "magnetic_order": "none"}, "run_times": {"this_property": ["Our DFT code, r²SCAN single point with Bader charges (13 atoms, 420 k-points): 67 s on 16 vCPUs (Intel Xeon)."]}}